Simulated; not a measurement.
{"formula": "C3H10ClN3S", "space_group": "P-1", "property": "refractive index and optical absorption", "method": {"name": "r²SCAN+rVV10 by independent particles, moved to HSE06's gap, without excitons, local fields, phonons or spin–orbit coupling", "program": "dft", "known_error": "In our tests on three crystals of molecules or rare-gas atoms the refractive index was 6 to 9% too high, partly because their relaxed cells are denser than the measured ones."}, "notes": ["Local fields, which are strong in a molecule or a molecular ion, would lower the index most along its bonds, and can halve the birefringence.", "The onsets rest on HSE06's gap, which is too narrow in such crystals, and leave out excitons, which lower a real edge and so take back much of that error, or reverse it. In our two tests, that gap lay 0.3 and 0.4 eV above the measured edge of absorption.", "Coordinates of k are in the reciprocal axes of the conventional cell.", "The remaining notes are on the crystal's structure and ground state.", "In a crystal of molecules, the gap in r²SCAN+rVV10 was typically 35 to 45% narrower than by G₀W₀ in our tests."], "values": {"refractive_index_at_long_wavelengths": 1.73, "electronic_permittivity": 2.98, "refractive_index_at_589_nm": 1.76, "refractive_index_at_589_nm_by_polarisation": {"at 38° from c": 1.64, "at 25° from b": 1.66, "at 29° from a": 1.95}, "birefringence_at_long_wavelengths": 0.287, "birefringence_at_589_nm": 0.318, "abbe_number": 36, "onset_of_direct_absorption_at_1_per_μm_eV": 5.96, "onset_above_band_gap_eV": 0.08, "onset_of_direct_absorption_at_10_per_μm_eV": 6.05, "direct_absorption_at_589_nm_per_μm": 0, "efficiency_of_an_ideal_solar_cell_0.5_μm_thick_by_direct_absorption_percent": 0.0}, "structure": {"cell": {"a": 6.231, "b": 6.228, "c": 8.998, "alpha": 90.98, "beta": 91.37, "gamma": 94.42}, "sites": [["C", "2i", 0.0413, 0.2679, 0.3845], ["C", "2i", 0.1489, 0.7705, 0.229], ["C", "2i", 0.3579, 0.8186, 0.3152], ["H", "2i", 0.0417, 0.8965, 0.2526], ["H", "2i", 0.0278, 0.7486, 0.0125], ["H", "2i", 0.0676, 0.6162, 0.2582], ["H", "2i", 0.2533, 0.9111, 0.0317], ["H", "2i", 0.2651, 0.6418, 0.031], ["H", "2i", 0.3227, 0.8456, 0.4318], ["H", "2i", 0.3756, 0.3367, 0.6107], ["H", "2i", 0.4474, 0.9623, 0.2751], ["H", "2i", 0.4164, 0.4941, 0.3332], ["H", "2i", 0.4316, 0.3751, 0.7945], ["N", "2i", 0.1783, 0.7669, 0.0654], ["N", "2i", 0.2107, 0.295, 0.4461], ["N", "2i", 0.4991, 0.3621, 0.6915], ["S", "2i", 0.189, 0.7673, 0.7049], ["Cl", "2i", 0.3142, 0.2697, 0.0243]], "relaxed_in": "r²SCAN+rVV10", "starting_structure": "a measured one from the Crystallography Open Database"}, "ground_state": {"method": "r²SCAN+rVV10", "program": "dft", "energy_above_hull_meV_per_atom": 106, "magnetic_order": "none"}, "notes_on_the_results": {"notes": ["Every transition is moved up by 0.87 eV, which makes the least direct gap 5.95 eV, as in HSE06. The band gap in HSE06 is 5.87 eV, and without phonons nothing is absorbed between the two.", "The transition across r²SCAN+rVV10's least direct gap, at a point near k = (0.41, 0.22, −0.51), is weak: its Kane energy 2|p|²/m is 0.01 eV, as a mean over polarisations. The first transition at that point whose mean Kane energy is 1 eV or more lies 0.33 eV higher. But absorption is strong just above that gap, so the transition across the least direct gap doesn't describe the edge.", "Some polarisation reaches 1 per μm at 5.95 eV, and at 6.14 eV all of them do, a spread of 0.19 eV. The first polarisation lies at 25° from a and the last at 31° from c, 88° apart.", "Up to 13 eV, the mean ε₂, smoothed by 0.1 eV, has peaks of 7.0 at 6.5 eV, 2.2 at 8.7 eV, 3.3 at 10.6 eV and 3.3 at 11.8 eV."]}, "run_times": {"this_property": ["HSE06 single point with band energies (36 atoms, 18 k-points, bands at 8 k-points): 13 s on 16 vCPUs (Intel Xeon 6975P-C).", "r²SCAN+rVV10 single point with independent-particle optics (36 atoms, 60 k-points, 30-point k-mesh for the optics, 136 bands, k·p interpolation between the k-points): 24 s on 16 vCPUs (AMD EPYC).", "r²SCAN+rVV10 single point with independent-particle optics (36 atoms, 60 k-points, 1 k-point for the optics, 59 empty bands): 18 s on 16 vCPUs (AMD EPYC).", "Together these used 15 vCPU-minutes."]}}